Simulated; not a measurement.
{"formula": "Tl3MoF6", "space_group": "R-3m", "property": "electric field gradients and quadrupole couplings", "method": {"name": "r²SCAN+U (U = 2.7 eV on Mo)", "program": "dft", "known_error": "In our tests on 74 crystals, none a known magnet or with a U, 83 quadrupole couplings lay typically 10% from the measured ones, but small ones can be far off, and in four salts with nearly degenerate d orbitals Fe's Mössbauer splittings were mostly 1.6 to 3 times too large."}, "notes": ["The gradients are for atoms at rest. Vzz is the tensor's principal value of largest size. A coupling is the size of eQVzz/h, for the isotope's tabulated quadrupole moment Q (Stone, IAEA, INDC(NDS)-0833, 2021). A site's number counts its element's sites in the structure's order.", "Spin–orbit coupling is left out, which can move the gradients at and beside Tl. In our tests it moved some heavy elements' by next to nothing, and Bi's in Bi₂Se₃ by over half.", "We haven't compared a gradient at Tl with measurement, so the known error doesn't cover it.", "The gradients are those of the magnetic state, whose order, uneven filling of the orbitals or slight distortion can give a site a gradient or an asymmetry that the structure's symmetry forbids. Where it makes a site's atoms differ, the largest is given. An NQR line leaves out the hyperfine field of that order, which would split it.", "The remaining notes are on the crystal's structure and ground state.", "The gap in r²SCAN+U may be too narrow, but a U on Mo or W can also open a gap in a crystal that is really a metal.", "r²SCAN+U can choose the wrong magnetic order, or give one to a crystal that really has none."], "caution": "The crystal's structure or ground state is in some doubt; see the notes after the results.", "values": {"sites": {"Tl": {"Vzz_1e21_V_per_m2": -11.1, "asymmetry": 0.65}, "Mo1": {"Vzz_1e21_V_per_m2": -2.81, "asymmetry": 0.0, "Vzz_axis": "along c", "isotope": "95Mo", "quadrupole_coupling_size_MHz": 1.49, "highest_NQR_line_MHz": 0.448}, "Mo2": {"Vzz_1e21_V_per_m2": 1.63, "asymmetry": 0.0, "Vzz_axis": "along c", "isotope": "95Mo", "quadrupole_coupling_size_MHz": 0.869, "highest_NQR_line_MHz": 0.261}, "F1": {"Vzz_1e21_V_per_m2": 5.95, "asymmetry": 0.07}, "F2": {"Vzz_1e21_V_per_m2": 4.99, "asymmetry": 0.26}}}, "structure": {"cell": {"a": 9.595, "c": 14.114}, "sites": [["Tl", "18h", 0.1247, 0.8753, 0.2222], ["Mo", "3a", 0, 0, 0], ["Mo", "3b", 0, 0, 0.5], ["F", "18h", 0.0979, 0.9021, 0.9079], ["F", "18h", 0.1043, 0.8957, 0.5793]], "relaxed_in": "r²SCAN+U (U = 2.7 eV on Mo)", "starting_structure": "a calculated one from the Alexandria database"}, "ground_state": {"method": "r²SCAN+U", "program": "dft", "energy_above_hull_meV_per_atom": 41, "magnetic_order": "ferromagnetic", "kind_of_order_is_decided_in_this_method": false}, "notes_on_the_results": {"notes": ["By Löwdin's projections, Mo1's d orbitals hold 4.07 electrons, and dxy + dx²−y² − (dxz + dyz)/2 − dz² is +0.05, with z along the axis of Vzz; Mo2's d orbitals hold 4.14 electrons, and dxy + dx²−y² − (dxz + dyz)/2 − dz² is −0.05, with z along the axis of Vzz. These counts move charge from anions to cations, so they compare only between sites with like neighbours, and to about 0.03 electron. A positive imbalance makes Vzz more positive, but uneven p orbitals, which aren't counted, often outweigh it.", "The remaining notes are on the crystal's structure and ground state.", "The magnetic order is undecided, since the lowest states are too close to rank with confidence."]}, "run_times": {"this_property": ["r²SCAN+U single point with electric field gradients (20 atoms, 128 k-points, spin-polarised): 26 s on 16 vCPUs (Intel Xeon).", "r²SCAN+U single point (20 atoms, 128 k-points, spin-polarised): 31 s on 16 vCPUs (Intel Xeon).", "Together these used 15 vCPU-minutes."]}}